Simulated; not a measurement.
{"formula": "Ca2PtAg", "space_group": "Fm-3m", "property": "orbital make-up of the electronic states", "method": {"name": "r²SCAN, with Löwdin's projections of the states", "program": "our DFT code", "known_error": "In our tests on 61 crystals, our DFT code and VASP agreed within 0.05 eV on a centre and 1 point on a share nine times in ten, but another choice of orbitals often changes a share by 10 to 60% of itself, and typically moves a centre by 0.1 eV, or by 0.3 for an early metal's d and 0.7 for a metal's p."}, "notes": ["Our DFT code projects the states on free atoms' orbitals, made orthogonal by Löwdin's method, and our own script averages over energy, so counts and shares are approximate.", "A shell's centre is the mean energy of the middle 80% of its filled states, over all its element's atoms, and its marks are the means around their 10% and 90% points. Its count includes its share of the bonds, so a formally empty shell has one too.", "Energies are from the Fermi level, and states are counted down to −12 eV. A shell may have gaps between its marks, so its centre is a mean and needn't be a level. Weight in a distant band can pull a mark far out, and the centre too.", "Densities of states are of both spins, and are converged to about 5%, except beside narrow peaks and in dips. Those at the Fermi level are averaged over about 0.1 eV, so beside a steep edge they take in its tail.", "The empty d shell of Ca is projected on for the shares, and not for the counts.", "The d shell of Ca is wide enough to take in part of the neighbours' states, so its weight at the Fermi level can be too high.", "These states are calculated without spin–orbit coupling, which would split Pt 5d."], "caution": "Some of these results are doubtful; see the notes after them.", "values": {"filled_shells": {"Pt 5d": {"electrons_per_atom": 9.5, "centre_eV": -2.87, "lower_mark_eV": -3.4, "upper_mark_eV": -2.4}, "Ag 4d": {"electrons_per_atom": 9.9, "centre_eV": -5.34, "lower_mark_eV": -5.5, "upper_mark_eV": -5.0}}, "states_at_the_fermi_level_per_eV_per_atom": 0.53, "mean_states_per_eV_per_atom_in_ranges_from_the_fermi_level": {"−1.5 to 0 eV": 0.24, "−0.3 to 0 eV": 0.35, "0 to 0.3 eV": 0.64, "0 to 1.5 eV": 0.57}, "shares_at_the_fermi_level_percent": {"Ca 3d": 54, "Pt 5d": 6, "Ag 4d": 1, "the rest": 40}, "states_at_the_fermi_level_per_eV_per_atom_of_its_element": {"Ca 3d": 0.57, "Pt 5d": 0.12, "Ag 4d": 0.02}}, "structure": {"cell": {"a": 7.117}, "sites": [["Ca", "8c", 0.25, 0.25, 0.25], ["Pt", "4a", 0, 0, 0], ["Ag", "4b", 0.5, 0.5, 0.5]], "relaxed_in": "r²SCAN", "starting_structure": "a calculated one from the Alexandria database"}, "ground_state": {"method": "r²SCAN", "program": "our DFT code", "energy_above_hull_meV_per_atom": 39, "magnetic_order": "none"}, "notes_on_the_results": {"notes": ["Within 1.5 eV of the Fermi level the density of states, per eV and atom and averaged over about 0.1 eV, is highest (0.64) at +0.20 eV. Within 1.5 eV of the Fermi level it is lowest (0.13) at −1.15 eV.", "The rest of the states lies in shells that aren't named, such as most elements' outer s, or in no orbital, as between the atoms. At the Fermi level it is so large that the named shells are a poor description. Most metals' empty p shells aren't projected on, so their neighbours' counts and shares take in part of that weight.", "The remaining notes are on the crystal's structure and ground state.", "The crystal lies 39 meV per atom above another structure of this formula, one from Alexandria in space group P2_1/m."]}, "run_times": {"this_property": ["Our DFT code, r²SCAN single point with density of states, 2 runs (4 atoms, 9×9×9 k-mesh, 16×16×16 k-mesh for the density of states): 9 s each on 4 vCPUs (AMD EPYC).", "Of these, the runs added for the analysis of the shells (methods run: r²SCAN) used 36 vCPU-seconds.", "Of these, the runs added for the analysis of the Fermi level (methods run: r²SCAN) used 36 vCPU-seconds.", "A calculation may also rest on runs that weren't added for it."]}}